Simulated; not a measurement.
{"formula": "La5Sb4S", "space_group": "Immm", "property": "relaxed structure and formation energy", "method": {"name": "r²SCAN+rVV10", "program": "dft"}, "notes": ["A learned potential took the relaxation's first steps, and DFT finished it. No distortion of lower symmetry was looked for, except any that an order of spins or orbitals brings, so the crystal may be unstable against one.", "The values with spin–orbit coupling rest on a further run, with no atom moved. All the others leave it out.", "The hull is built from a list of measured and predicted phases of these elements, in the same method. Most of those were relaxed by a learned potential and then loosely by DFT, which in a few left the potential's cell as it was.", "The states at the Fermi level are averaged over about 0.1 eV.", "A label such as La1 counts that element's sites, in the structure's order.", "The formation energy is relative to double hcp La, rhombohedral Sb and orthorhombic S₈."], "values": {"formation_energy_eV_per_atom": -1.684, "energy_above_hull_meV_per_atom": 25, "cohesive_energy_eV_per_atom": 5.22, "band_gap_eV": 0.0, "states_at_fermi_level_per_eV_per_atom": 0.28, "unenhanced_sommerfeld_coefficient_mJ_per_K2_per_mol_of_atoms": 0.65, "density_g_per_cm3": 6.12, "volume_Å3_per_atom": 32.92, "magnetic_order": "none", "formation_energy_with_spin_orbit_eV_per_atom": -1.688, "band_gap_with_spin_orbit_eV": 0.0, "states_at_fermi_level_with_spin_orbit_per_eV_per_atom": 0.28, "dimensions_of_bonding": 3, "is_polar": false, "nearest_neighbours_Å": {"La–S": 3.09, "La–Sb": 3.19}, "neighbours": {"La1": "4 Sb at 3.19 Å and 2 S at 3.22 Å", "La2": "6 Sb (2 at 3.22, 2 at 3.24 and 2 at 3.25 Å) [octahedron]", "La3": "2 S at 3.09 Å and 4 Sb (2 at 3.22 and 2 at 3.23 Å)", "Sb1": "6 La (2 at 3.19, 2 at 3.22 and 2 at 3.24 Å) [octahedron]", "Sb2": "6 La (2 at 3.22, 2 at 3.23 and 2 at 3.25 Å) [octahedron]", "S": "6 La (4 at 3.09 and 2 at 3.22 Å) [SLa₆ octahedron, angles 86 to 94°]"}, "lowest_mixture_of_other_formulas": [{"formula": "LaSb", "space_group": "Fm-3m", "share_of_atoms": 0.8, "formation_energy_eV_per_atom": -1.52, "structure_is_from": "the Materials Project"}, {"formula": "LaS", "space_group": "Fm-3m", "share_of_atoms": 0.2, "formation_energy_eV_per_atom": -2.466, "structure_is_from": "the Materials Project"}], "energy_above_that_mixture_meV_per_atom": 25}, "structure": {"cell": {"a": 4.524, "b": 6.43, "c": 22.632}, "sites": [["La", "2a", 0, 0, 0], ["La", "4i", 0, 0, 0.2015], ["La", "4i", 0, 0, 0.4067], ["Sb", "4j", 0.5, 0, 0.0992], ["Sb", "4j", 0.5, 0, 0.3048], ["S", "2d", 0.5, 0, 0.5]], "relaxed_in": "r²SCAN+rVV10", "before_relaxation": {"source": "a calculated one from the Alexandria database", "space_group": "Immm", "cell": {"a": 4.533, "b": 6.451, "c": 22.705}, "sites": [["La", "2a", 0, 0, 0], ["La", "4i", 0, 0, 0.2016], ["La", "4i", 0, 0, 0.4072], ["Sb", "4j", 0.5, 0, 0.0994], ["Sb", "4j", 0.5, 0, 0.3049], ["S", "2d", 0.5, 0, 0.5]]}}, "notes_on_the_results": {"notes": ["Another structure of this formula, one from Alexandria in space group I4/m, lies 4 meV per atom below the crystal, which counts as a tie, and has nearly the same volume.", "No lower state came from starting with parallel spins."], "on_the_method": {"known_error": "On compounds with a large volume per atom in our tests, it missed measured formation enthalpies by 0.06 eV per atom and volumes by 1.7% on average. Its competing phases and elements may have used any of our builds. Put on one zero, their energies agreed within 0.13 meV per atom in nine of ten, but about one magnetic run in fifty ended in another state."}}, "run_times": {"relaxation_and_ground_state": ["The learned potential PET-MAD, first guess at the structure, which DFT may not use (10 atoms): 9 s on 4 vCPUs (AMD EPYC).", "r²SCAN+rVV10 single point, 2 runs (10 atoms): 22 s (96 k-points, light settings) and 25 s (25 k-points, spin-polarised) on 4 vCPUs (Intel Xeon).", "r²SCAN+rVV10 single point, 3 runs (10 atoms): from 7 s (96 k-points, spin-polarised, light settings) to 19 s (336 k-points) on 16 vCPUs (Intel Xeon), summing to 38 s.", "r²SCAN+rVV10 relaxation (10 atoms, 120 k-points, 5 steps): 18 s on 16 vCPUs (Intel Xeon).", "r²SCAN+rVV10 single point with band energies (10 atoms, 200 k-points, bands at 156 k-points): 30 s on 16 vCPUs (Intel Xeon).", "r²SCAN+rVV10 single point with density of states (10 atoms, 64 k-points, 512-point k-mesh for the density of states): 19 s on 16 vCPUs (Intel Xeon).", "r²SCAN+rVV10+SOC single point with density of states (10 atoms, 64 k-points, 512-point k-mesh for the density of states): 79 s on 16 vCPUs (Intel Xeon).", "Together these used 53 vCPU-minutes."]}}